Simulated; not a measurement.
{"formula": "Ba3SrCa5", "space_group": "P6_3/mcm", "property": "relaxed structure and formation energy", "method": {"name": "r²SCAN", "program": "dft", "known_error": "On alloys and other crystals with few anions or none in our tests, it missed measured formation enthalpies by 0.05 eV per atom and volumes by 1.5% on average. Its competing phases and elements may have used any of our builds. Put on one zero, their energies agreed within 0.13 meV per atom in nine of ten, but about one magnetic run in fifty ended in another state."}, "notes": ["A learned potential took the relaxation's first steps, and DFT finished it. No distortion of lower symmetry was looked for, except any that an order of spins or orbitals brings, so the crystal may be unstable against one.", "The hull is built from a list of measured and predicted phases of these elements, in the same method. Most of those were relaxed by a learned potential and then loosely by DFT, which in a few left the potential's cell as it was.", "The states at the Fermi level are averaged over about 0.1 eV.", "A label such as Ca1 counts that element's sites, in the structure's order.", "The formation energy is relative to bcc Ba, fcc Sr (ferromagnetic in r²SCAN, unlike the real metal; the moments lower that metal by about 8 meV per Sr atom) and fcc Ca.", "Our list of phases has no other structure of this formula, so none was compared."], "caution": "Some of these results are doubtful; see the notes after them.", "values": {"formation_energy_eV_per_atom": 0.04, "energy_above_hull_meV_per_atom": 48, "cohesive_energy_eV_per_atom": 2.0, "band_gap_eV": 0.0, "states_at_fermi_level_per_eV_per_atom": 0.8, "unenhanced_sommerfeld_coefficient_mJ_per_K2_per_mol_of_atoms": 1.9, "density_g_per_cm3": 2.51, "volume_Å3_per_atom": 51.37, "magnetic_order": "ferrimagnetic", "kind_of_order_is_decided_in_this_method": true, "net_moment_μB_per_formula_unit": 0.17, "dimensions_of_bonding": 3, "is_polar": false, "nearest_neighbours_Å": {"Ba–Ca": 3.78, "Ca–Ca": 3.97, "Sr–Sr": 3.97}, "neighbours": {"Ba": "9 Ca at 3.78 to 4.31 Å and 2 Sr at 4.42 Å", "Sr": "2 Sr at 3.97 Å, 6 Ca at 4.34 Å and 6 Ba at 4.42 Å", "Ca1": "8 Ca (2 at 3.97 and 6 at 4.35 Å) and 6 Ba at 4.31 Å", "Ca2": "5 Ba (1 at 3.78, 2 at 3.91 and 2 at 3.97 Å), 2 Sr at 4.34 Å and 4 Ca at 4.35 Å"}, "lowest_mixture_of_other_formulas": [{"formula": "Ca", "share_of_atoms": 0.556}, {"formula": "Ba13Sr2", "space_group": "P-1", "share_of_atoms": 0.385, "formation_energy_eV_per_atom": -0.022, "structure_is_from": "Alexandria"}, {"formula": "Sr", "share_of_atoms": 0.06}], "energy_above_that_mixture_meV_per_atom": 48}, "structure": {"cell": {"a": 11.595, "c": 7.942}, "sites": [["Ba", "6g", 0.3408, 0, 0.25], ["Sr", "2b", 0, 0, 0], ["Ca", "4d", "1/3", "2/3", 0], ["Ca", "6g", 0.6672, 0, 0.25]], "relaxed_in": "r²SCAN", "before_relaxation": {"source": "a calculated one from the Alexandria database", "space_group": "P6_3/mcm", "cell": {"a": 11.515, "c": 7.812}, "sites": [["Ba", "6g", 0.3318, 0, 0.25], ["Sr", "2b", 0, 0, 0], ["Ca", "4d", "1/3", "2/3", 0], ["Ca", "6g", 0.6593, 0, 0.25]]}}, "notes_on_the_results": {"notes": ["DFT often gives a metal weak moments that the real one lacks, so this one's may not be real.", "In its magnetic order, a distortion shifts atoms by up to 0.02 Å, which is averaged out in the structure that is given."]}, "run_times": {"relaxation_and_ground_state": ["The learned potential PET-MAD, first guess at the structure, which DFT may not use (18 atoms): 11 s on 4 vCPUs (AMD EPYC).", "r²SCAN single point, 2 runs (18 atoms): 18 s (45 k-points, light settings) and 36 s (12 k-points, spin-polarised) on 4 vCPUs (AMD EPYC).", "r²SCAN single point, 10 runs (spin-polarised, light settings): from 20 s (18 atoms, 54 k-points) to 1.9 min (36 atoms, 36 k-points) on 16 vCPUs (AMD EPYC), summing to 9.6 min.", "r²SCAN relaxation, 5 runs (spin-polarised): from 57 s (18 atoms, 80 k-points, 6 steps) to 4.8 min (36 atoms, 24 k-points, 6 steps) on 16 vCPUs (AMD EPYC), summing to 13 min.", "r²SCAN single point with band energies (36 atoms, 60 k-points, bands at 62 k-points, spin-polarised): 4.7 min on 16 vCPUs (AMD EPYC).", "Together these used 7.2 vCPU-hours."]}}